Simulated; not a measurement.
{"formula": "Ni2MnF6", "space_group": "P-31m", "property": "dielectric response", "method": {"name": "r²SCAN+U (U = 2.4 eV on Ni and 1.7 eV on Mn) finite displacements for the vibrations and the Born charges, by forces and Berry phases, and HSE06 perturbation theory for the electronic permittivity, at 0 K, in its magnetic order", "program": "dft", "known_error": "In our tests of this method on magnetic insulators in which HSE06 gave a value, most of them with a U, the electronic permittivity was typically 5% from the measured one (12 crystals, whose mean errors reached 10%), and the static one typically 7% (15, many measured at room temperature, whose mean errors reached 21%)."}, "notes": ["Perturbation theory here doesn't take r²SCAN with spin, so the electronic permittivity is HSE06's, on the same structure.", "The indices and the reflectance, at normal incidence, hold well below the gap and above the vibrations, and the polarisability is by Clausius and Mossotti's relation. A single permittivity is a mean over directions, and the single index and the reflectance follow from the mean electronic permittivity. The principal indices are listed lowest first, and the birefringence is their spread.", "Tensors have x along a and y in the plane of a and b, and a Born tensor is that of the atom at its site's listed position, with a row for each direction of the field.", "The listed frequencies are harmonic, at Γ and transverse, with each degenerate set given once. Stability away from Γ wasn't calculated.", "The remaining notes are on the crystal's structure and ground state.", "In our tests on five chlorides and bromides, the gap in r²SCAN with a U was up to 1.5 eV too narrow. We have tested no fluoride, whose gap may be several eV too narrow.", "r²SCAN+U can choose the wrong magnetic order, or give one to a crystal that really has none."], "values": {"static_permittivity": 5.9, "electronic_permittivity": 2.42, "ionic_permittivity": 3.48, "refractive_index": 1.56, "principal_refractive_indices": [1.534, 1.568, 1.568], "birefringence": 0.034, "reflectance_below_the_gap": 0.047, "electronic_polarisability_Å3_per_formula_unit": 8.06, "static_permittivity_tensor": [[5.78, 0, 0], [0, 5.78, 0], [0, 0, 6.15]], "electronic_permittivity_tensor": [[2.46, 0, 0], [0, 2.46, 0], [0, 0, 2.35]], "born_charges_e": [{"site": "Ni", "mean": 2.07, "tensor": [[2.21, 0, 0], [0, 2.21, 0], [0, 0, 1.78]]}, {"site": "Mn", "mean": 2.46, "tensor": [[2.41, 0, 0], [0, 2.41, 0], [0, 0, 2.58]]}, {"site": "F", "mean": -1.1, "tensor": [[-1.09, 0, 0.42], [0, -1.19, 0], [0.43, 0, -1.02]]}], "infrared_active_frequencies_cm-1": [146, 206, 219, 271, 358, 380, 395], "permittivity_that_each_adds": [0.72, 0.88, 0.05, 0.04, 0.15, 1.13, 0.51], "other_optical_frequencies_cm-1": [148, 182, 260, 270, 318, 360, 408, 420, 482], "highest_polar_longitudinal_frequency_cm-1": 517}, "structure": {"cell": {"a": 5.129, "c": 4.606}, "sites": [["Ni", "2c", "1/3", "2/3", 0], ["Mn", "1b", 0, 0, 0.5], ["F", "6k", 0.3416, 0, 0.2353]], "relaxed_in": "r²SCAN+U (U = 2.4 eV on Ni and 1.7 eV on Mn)", "starting_structure": "a calculated one from the Alexandria database"}, "ground_state": {"method": "r²SCAN+U", "program": "dft", "energy_above_hull_meV_per_atom": 7, "magnetic_order": "ferrimagnetic"}, "notes_on_the_results": {"notes": ["Of the 3.48 that the ions add to the mean permittivity, 1.13 comes from the vibration at 380 cm⁻¹ (kinetic energy 75% F and 22% Ni), 0.88 from that at 206 cm⁻¹ (62% Mn and 36% F) and 0.72 from that at 146 cm⁻¹ (64% F and 36% Mn). The polar vibrations' mean frequency, weighted by what each adds and taken over inverse squares, is 225 cm⁻¹.", "The lowest optical vibration's kinetic energy is 64% F and 36% Mn, and the highest one's 100% F.", "The structure's symmetry forbids piezoelectricity.", "For comparison, the crystal was relaxed again and calculated wholly in PBEsol, with a U of 3.9 eV on Mn and 6.2 eV on Ni. Its volume there is 0.6% larger. Its gap on the k-mesh is then 3.92 eV. That gives a mean electronic permittivity of 2.63 and a static one of 6.36, with the lowest vibration at 141 cm⁻¹. That relaxation, and any run in PBEsol with phonons or Berry phases, count in this record's times, but not in its values."]}, "run_times": {"this_property": ["r²SCAN+U finite-difference Γ-point phonons with their ground state (9 atoms, 96 k-points, spin-polarised): 55 s on 16 vCPUs (Intel Xeon).", "r²SCAN+U single point with Berry-phase polarisation, 7 runs (9 atoms, 5×5×5 k-mesh, spin-polarised): 10 to 43 s each on 4 vCPUs (Intel Xeon), summing to 3.5 min.", "HSE06 single point (9 atoms, 36 k-points, spin-polarised): 15 s on 16 vCPUs (Intel Xeon).", "HSE06 DFPT permittivity and Born charges with their ground state (9 atoms, 36 k-points, further k-points of its own for the field's response, spin-polarised): 98 s on 16 vCPUs (Intel Xeon).", "PBEsol+U single point, 2 runs (9 atoms, spin-polarised): 8 s (96 k-points) and 17 s (8×8×8 k-mesh) on 4 vCPUs (Intel Xeon).", "PBEsol+U relaxation (9 atoms, 96 k-points, spin-polarised, 5 steps): 14 s on 4 vCPUs (Intel Xeon).", "PBEsol+U single point with band energies, 3 runs (9 atoms, 8×8×8 k-mesh, spin-polarised): from 19 s (bands at 21 k-points) to 28 s (bands at 82 k-points) on 4 vCPUs (Intel Xeon), summing to 69 s.", "PBEsol+U DFPT Γ-point phonons, permittivity and Born charges with their ground state (9 atoms, 96 k-points, further k-points of its own for the field's response, spin-polarised): 21 s on 16 vCPUs (Intel Xeon).", "Together these used 71 vCPU-minutes."]}}